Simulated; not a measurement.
{"formula": "MgRu2Sn", "space_group": "P4/mmm", "property": "plasma frequency and Fermi velocity", "method": {"name": "r²SCAN", "program": "The DFT code and BoltzTraP2 26.3.1", "known_error": "In our tests on 28 metals, its plasma frequencies missed the measured ones by 13% in the median and were mostly too high, most of all in the magnets Fe and FeSn, at 1.7 and 2.6 times the measured."}, "notes": ["BoltzTraP2 interpolated the bands from 315 irreducible k-points. The sums over the Fermi surface are at 300 K, without spin–orbit coupling. The plasma frequency is Drude's, unscreened. All electrons are taken to have one mean free path λ, which isn't calculated. Correlations that make electrons heavier are left out.", "These are the figures of the magnetic order that is given, and can change much with that order."], "caution": "The crystal's structure or ground state is in some doubt; see the notes after the results.", "structure": {"cell": {"a": 4.42, "c": 3.193}, "sites": [["Mg", "1a", 0, 0, 0], ["Ru", "2e", 0, 0.5, 0.5], ["Sn", "1c", 0.5, 0.5, 0]], "relaxed_in": "r²SCAN", "starting_structure": "a calculated one from the Open Quantum Materials Database"}, "values": {"plasma_frequency_eV": 5.99, "rms_fermi_velocity_1e5_m_per_s": 4.82, "resistivity_times_mean_free_path_1e-16_ohm_m2": 7.65, "lowest_plasma_frequency_eV": 5.97, "highest_plasma_frequency_eV": 6.05, "resistivity_times_mean_free_path_along_best_axis_1e-16_ohm_m2": 7.51, "resistivity_times_mean_free_path_along_worst_axis_1e-16_ohm_m2": 7.72, "spin_polarisation_of_current_percent": -1}, "ground_state": {"method": "r²SCAN", "program": "dft", "energy_above_hull_meV_per_atom": 80, "magnetic_order": "ferromagnetic", "kind_of_order_is_decided_in_this_method": false}, "notes_on_the_results": {"notes": ["The plasma frequency is 5.97 eV in the ab plane and 6.05 along c, with a root mean square of 5.99.", "The resistivity times λ is 7.72 × 10⁻¹⁶ Ω m² in the ab plane and 7.51 along c, with a harmonic mean of 7.65.", "The mean plasma frequency is 4.21 eV for the majority spin and 4.27 eV for the minority spin, which add in squares. In these sums the two spins have 0.39 and 0.54 states per eV and atom, with root-mean-square velocities of 5.23 and 4.50 × 10⁵ m/s. With one relaxation time, the current's spin polarisation is 1%, in favour of the minority spin.", "The remaining notes are on the crystal's structure and ground state.", "Another structure of this formula, one from the Materials Project in space group Fm-3m, lies 38 meV per atom below the crystal.", "The magnetic order is undecided, since the lowest states are too close to rank with confidence. DFT often gives a metal weak moments that the real one lacks, so this one's may not be real.", "Spin–orbit coupling takes the ground state's largest spin moment from 0.18 to 0.10 μB."]}, "run_times": {"this_property": ["r²SCAN single point with band energies, 3 runs (4 atoms, 3,328 k-points, spin-polarised): from 6 s (bands at 320 k-points) to 13 s (bands at 125 k-points) on 16 vCPUs, summing to 30 s.", "BoltzTraP2, band interpolation and Boltzmann transport, 2 runs (4 atoms, 10 bands): 19 s (125 irreducible k-points) and 22 s (315 irreducible k-points) on 4 vCPUs (AMD EPYC).", "Together these used 11 vCPU-minutes."]}}